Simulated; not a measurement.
{"title": "HF splitting its H–F bond, from starts over Ga and P, on bare GaP(110)", "sort": "an etchant's dissociation", "process": "chemical etching, by neutral molecules or atoms in a vacuum, with no ions, light or solvent", "equation": "the surface + HF(g) → F (on 1 Ga) + H (on 1 P)", "notation": "A star marks an atom that is bound to the rest of the solid, a dot a dangling bond, and (g) one molecule or atom in the gas.", "surface": "bare GaP(110).", "molecules": ["HF, hydrogen fluoride"], "series": [{"series": "A molecule parts over two of the surface's atoms (the proton's relay: none; the surface: bare GaP(110); the atoms to which its halves are drawn: Ga and P)", "what_changes": "the etchant", "here": "HF"}, {"series": "A molecule parts over two of the surface's atoms (the etchant: HF; the proton's relay: none; the atoms to which its halves are drawn: a cation and P)", "what_changes": "the surface and its site", "here": "bare GaP(110); Ga and P"}, {"series": "A molecule parts over two of the surface's atoms (the etchant: HF; the proton's relay: none; the surface: bare GaP(110); the atoms to which its halves are drawn: Ga and P; the earlier steps' gas: HF)", "what_changes": "the number of earlier steps on that atom", "here": "0"}], "method": {"slab": "The slab was cut from the bulk crystal, with 5 atomic layers and a bare, relaxed back. The lowest 2 are held. For this record DFT relaxed all but the 24 held atoms of the slab's 60 (Ga₃₀P₃₀), in a periodic cell of 11.53 by 10.87 Å at 90° (1.25 nm²) that is 22.5 Å high.", "dft": "Plane-wave PAW DFT, with a cutoff of 570 eV (around which the plane waves fade out), a 2×2 mesh of k-points shifted from Γ by 0.5 and 0.5 of a step, Gaussian smearing of 0.01 eV and a dipole correction. Each gas is one molecule in a box, at the same cutoff. Structures were converged on r²SCAN+rVV10's own forces, to 0.03 eV/Å unless a doubt says otherwise, by our optimiser, in which a learned potential only chooses the next point. Each energy is then a single point with a search for lower electronic states, magnetic ones included. The values in HSE06-D3(BJ), rev-vdW-DF2, RPBE and ωB97M-V are such single points on r²SCAN+rVV10's structures, and not those methods' own minima or saddles. RPBE has no dispersion term, so can put a state that dispersion binds, as it does a large adsorbed molecule, far too high.", "search": "Paths were searched with the potential PET-MAD (PET-MAD-S 1.6, learned from r²SCAN without spin), with D3(BJ) added. From 4 choices of reacting atoms it relaxed 98 poses with the bonds half made, tried to climb from 4 of them to saddles, and drove the bonds from 10 other starts, and found 14 paths, repeats included. The choices were of these sorts: over two bonded atoms; over two atoms that aren't bonded. 5 of the lowest paths were then tried in DFT. The record gives one that runs downhill from the gas if there is one, and otherwise the lowest, preferring those without side reactions. Each saddle has a negative curvature in DFT, and was followed down on both sides. A lower path, or another reaction altogether, may exist. Any barrier between the gas and the path's start wasn't searched for in DFT. Beside those counts, a second search from 24 new starts, with another learned potential, offered DFT two further paths. The path that is given came from it.", "zero_point_terms": "They are harmonic, from the vibrations of 10 atoms at and around the reacting bonds, with all the others held.", "warnings": "The optimiser's points go through the program's interface for dynamics, which can warn of a trajectory's energy whenever the search jumps to an unrelated structure. A real change of electronic state at a given structure shows against its single point, and is then listed as a doubt."}, "known_errors": ["This sort of step hasn't been checked against measurements. Where 17 saddles from the same search were set against experiments, mostly for small molecules on silicon and metals, r²SCAN+rVV10's energy from the gas was off by 0.38 eV on average (70% of their mean size), and too low in 16.", "In a random 44 steps with a whole barrier, a harder search from another seed moved that by a mean 0.04 eV (3%), and lowered no highest saddle by over 0.05 eV, but in two it found only a barrier 0.3 or 0.5 eV (5 or 48%) higher. Of eight with a partial or stray path, it lowered one by 1.05 eV (75% of those barriers' mean). Of 11 with no barrier, it gave a saddle in one. ", "Energies are electronic ones, extrapolated to no smearing, with no zero-point, thermal or entropy terms and no spin–orbit coupling. They hold for this slab and coverage, and the slab's size wasn't varied for this case."], "reacting_bonds": {"mechanism_searched": "The molecule's F is drawn towards Ga, but may end elsewhere. Its H is drawn towards P, but may end elsewhere.", "site_and_mechanism": "over two atoms that aren't bonded", "bonds_to_break": ["F61–H62"], "pairs_that_the_search_drew_together": ["Ga49–F61", "P56–H62"]}, "outcome": "One saddle was found on the path.", "values": [{"quantity": "barrier", "definition": "The energy of the saddle less that of the path's start.", "eV": {"r²SCAN+rVV10": 0.16, "HSE06-D3(BJ)": 0.25, "rev-vdW-DF2": 0.13, "RPBE": 0.18, "ωB97M-V": 0.31}, "agreement": "The slab's 4 methods with dispersion span 0.18 eV, or 112% of r²SCAN+rVV10's value.", "zero_point_term_to_add_eV": {"r²SCAN+rVV10": -0.12}}, {"quantity": "saddle's energy from the gas", "definition": "The energy of the saddle less that of the reactants apart. It's negative where the saddle lies below the gas's level.", "eV": {"r²SCAN+rVV10": -0.52, "HSE06-D3(BJ)": -0.33, "rev-vdW-DF2": -0.43, "RPBE": -0.09, "ωB97M-V": -0.28}, "agreement": "The slab's 4 methods with dispersion agree on the sign, and span 0.24 eV, or 46% of r²SCAN+rVV10's value. RPBE, without dispersion, has the same sign as r²SCAN+rVV10.", "zero_point_term_to_add_eV": {"r²SCAN+rVV10": -0.07}}, {"quantity": "reverse barrier", "definition": "The energy of the saddle less that of the path's end.", "eV": {"r²SCAN+rVV10": 0.53, "HSE06-D3(BJ)": 0.55, "rev-vdW-DF2": 0.46, "RPBE": 0.5, "ωB97M-V": 0.66}, "agreement": "The slab's 4 methods with dispersion span 0.20 eV, or 38% of r²SCAN+rVV10's value.", "zero_point_term_to_add_eV": {"r²SCAN+rVV10": -0.09}}, {"quantity": "adsorption energy", "definition": "The energy of the path's start less that of the reactants apart. It's negative where the gas binds, before it reacts. Only places near the reacting sites were searched.", "eV": {"r²SCAN+rVV10": -0.67, "HSE06-D3(BJ)": -0.58, "rev-vdW-DF2": -0.56, "RPBE": -0.27, "ωB97M-V": -0.59}, "agreement": "The slab's 4 methods with dispersion agree on the sign, and span 0.11 eV, or 16% of r²SCAN+rVV10's value. RPBE, without dispersion, has the same sign as r²SCAN+rVV10.", "zero_point_term_to_add_eV": {"r²SCAN+rVV10": 0.05}}, {"quantity": "reaction energy", "definition": "The energy of the path's end less that of the reactants apart. It's negative where the step releases energy. The product is the minimum in which this path ends, and may not be the lowest.", "eV": {"r²SCAN+rVV10": -1.04, "HSE06-D3(BJ)": -0.88, "rev-vdW-DF2": -0.89, "RPBE": -0.59, "ωB97M-V": -0.95}, "agreement": "The slab's 4 methods with dispersion agree on the sign, and span 0.16 eV, or 15% of r²SCAN+rVV10's value. RPBE, without dispersion, has the same sign as r²SCAN+rVV10.", "zero_point_term_to_add_eV": {"r²SCAN+rVV10": 0.02}}, {"quantity": "reaction energy to the lowest product found", "definition": "The energy of the same bond's splitting, to the lowest product of a separate search over sites and conformers, which a learned potential proposed and DFT relaxed. No path to that product was calculated. This case's series take this value. Its route or site: over two bonded atoms. In it Ga49 is bonded to F61, P59, P43 and P55; P55 is bonded to H62, Ga51, Ga40 and Ga49; F61 is bonded to Ga49; H62 is bonded to P55.", "eV": {"r²SCAN+rVV10": -1.26, "HSE06-D3(BJ)": -1.12, "rev-vdW-DF2": -1.07, "RPBE": -0.79, "ωB97M-V": -1.19}, "agreement": "The slab's 4 methods with dispersion agree on the sign, and span 0.19 eV, or 15% of r²SCAN+rVV10's value. RPBE, without dispersion, has the same sign as r²SCAN+rVV10."}], "rate_constants": {"about": "log₁₀ of rates in s⁻¹ over one saddle at one site, by harmonic transition-state theory. Each takes its method's energies, and r²SCAN+rVV10's quantum vibrations of the atoms that the zero-point terms cover, with those under 50 cm⁻¹ raised to that. The spread is that of the methods with dispersion. It isn't the whole error, since tunnelling, other paths, anharmonic motion and the other atoms' entropy are left out. None is given where a barrier is too low for the theory, or from a molecule that the method binds by under 3kT. They haven't been checked against measurements, and aren't rates of growth or etching.", "tables": [{"of": "From the gas over the saddle. It's for a free site and an ideal gas at 1 Torr, and holds while adsorbed molecules mostly desorb again. None is given where they would mostly fill the site.", "rates": [{"celsius": 600, "log10_per_second": {"r²SCAN+rVV10": null, "HSE06-D3(BJ)": null, "rev-vdW-DF2": null, "RPBE": 3.6, "ωB97M-V": 4.8}}]}, {"of": "From the path's start over the saddle. The molecule can desorb instead, so this doesn't rank gases by how readily they react.", "rates": [{"celsius": 25, "log10_per_second": {"r²SCAN+rVV10": 11.6, "HSE06-D3(BJ)": 10.1, "rev-vdW-DF2": null, "RPBE": 11.2, "ωB97M-V": 9.1}}, {"celsius": 250, "log10_per_second": {"r²SCAN+rVV10": 12.0, "HSE06-D3(BJ)": 11.1, "rev-vdW-DF2": null, "RPBE": 11.7, "ωB97M-V": 10.5}}, {"celsius": 600, "log10_per_second": {"r²SCAN+rVV10": 12.2, "HSE06-D3(BJ)": 11.7, "rev-vdW-DF2": null, "RPBE": null, "ωB97M-V": 11.3}}]}, {"of": "Backwards from the path's end over the saddle.", "rates": [{"celsius": 25, "log10_per_second": {"r²SCAN+rVV10": 5.1, "HSE06-D3(BJ)": 4.7, "rev-vdW-DF2": 6.2, "RPBE": 5.4, "ωB97M-V": 2.8}, "spread_in_decades": 3.4}, {"celsius": 250, "log10_per_second": {"r²SCAN+rVV10": 8.3, "HSE06-D3(BJ)": 8.1, "rev-vdW-DF2": 8.9, "RPBE": 8.5, "ωB97M-V": 7.0}, "spread_in_decades": 1.9}, {"celsius": 600, "log10_per_second": {"r²SCAN+rVV10": 10.1, "HSE06-D3(BJ)": 9.9, "rev-vdW-DF2": 10.5, "RPBE": 10.2, "ωB97M-V": 9.3}, "spread_in_decades": 1.2}]}]}, "states": {"about": "All of these are r²SCAN+rVV10's, unless a key names another method. An atom's number is its place in the cell, and a bonded neighbour is any atom within about 1.3 times the sum of the covalent radii, which at a saddle can be a mere contact. Energies count from the surface before the step, with any arriving gas far away. An imaginary wavenumber is from DFT's curvature along a direction that the optimiser's model gave, so its size is a lower limit. Stiff vibrations are the harmonic ones above 1300 cm⁻¹, of the atoms around the reacting bonds alone. A slab's gap and edges are those of the whole thin slab at its k-points, surface states and underside included, so they aren't the material's own. Those points omit Γ, so they can overstate even the slab's gap, and serve only to compare states. Where a molecule has no bound empty level, its LUMO is a state of its box. The dipole is the whole cell's, and is positive where its positive end is on top.", "in_order": [{"state": "the surface before the step", "is": "a minimum", "bonded_neighbours_Å": {"Ga49": "P59 2.31, P55 2.31, P43 2.32", "P56": "Ga52 2.31, Ga50 2.31, Ga39 2.37"}, "bader_charges_e": {"Ga49": 0.84, "P56": -0.8}, "gap_eV": {"r²SCAN+rVV10": 1.84, "HSE06-D3(BJ)": 2.26}, "band_edges_from_the_vacuum_eV": {"r²SCAN+rVV10": {"highest_filled": -5.87, "lowest_empty": -4.03}, "HSE06-D3(BJ)": {"highest_filled": -6.09, "lowest_empty": -3.83}}, "dipole_e_Å": 0.0}, {"state": "the arriving gas", "is": "a molecule of HF", "lengths_Å": {"F61–H62": 0.92}, "stiff_vibrations_per_cm": [4095], "bonded_neighbours_Å": {"F61": "H62 0.92", "H62": "F61 0.92"}, "bader_charges_e": {"F61": -0.72, "H62": 0.72}, "homo_lumo_gap_eV": {"r²SCAN+rVV10": 9.73, "HSE06-D3(BJ)": 10.74}}, {"state": "the path's start", "is": "a minimum", "energy_eV": -0.67, "lengths_Å": {"F61–H62": 0.98, "Ga49–F61": 2.24, "P56–H62": 2.16}, "stiff_vibrations_per_cm": [2912], "bonded_neighbours_Å": {"Ga49": "F61 2.24, P55 2.33, P43 2.33, P59 2.34", "P56": "Ga50 2.32, Ga52 2.33, Ga39 2.39", "F61": "H62 0.98, Ga49 2.24", "H62": "F61 0.98"}, "bader_charges_e": {"Ga49": 0.98, "P56": -0.9, "F61": -0.77, "H62": 0.68, "sum over the atoms from the gas": -0.09}, "gap_eV": {"r²SCAN+rVV10": 1.85, "HSE06-D3(BJ)": 2.27}, "dipole_e_Å": -0.01}, {"state": "the saddle", "is": "a saddle", "energy_eV": -0.52, "lengths_Å": {"F61–H62": 1.25, "Ga49–F61": 2.0, "P56–H62": 1.68}, "imaginary_wavenumber_per_cm": 846, "bonded_neighbours_Å": {"Ga49": "F61 2.00, P43 2.34, P55 2.34, P59 2.39", "P56": "H62 1.68, Ga50 2.32, Ga52 2.36, Ga39 2.39", "F61": "H62 1.25, Ga49 2.00", "H62": "F61 1.25, P56 1.68"}, "bader_charges_e": {"Ga49": 1.09, "P56": -0.81, "F61": -0.73, "H62": 0.39, "sum over the atoms from the gas": -0.34}, "gap_eV": {"r²SCAN+rVV10": 1.82, "HSE06-D3(BJ)": 2.25}, "dipole_e_Å": -0.04}, {"state": "the path's end", "is": "a minimum", "energy_eV": -1.04, "lengths_Å": {"F61–H62": 2.7, "Ga49–F61": 1.8, "P56–H62": 1.41}, "stiff_vibrations_per_cm": [2419], "bonded_neighbours_Å": {"Ga49": "F61 1.80, P55 2.37, P59 2.37, P43 2.38", "P56": "H62 1.41, Ga50 2.36, Ga52 2.36, Ga39 2.42", "F61": "Ga49 1.80", "H62": "P56 1.41"}, "bader_charges_e": {"Ga49": 1.21, "P56": -0.13, "F61": -0.77, "H62": -0.43, "sum over the atoms from the gas": -1.2}, "gap_eV": {"r²SCAN+rVV10": 1.77, "HSE06-D3(BJ)": 2.21}, "dipole_e_Å": -0.12}]}, "structures": {"about": "Positions in Å of the reacting groups and the atoms that hold them, with the vacuum along +z. The minima and saddles are r²SCAN+rVV10's. The slab is periodic in its plane, so two bonded atoms may be printed a cell apart.", "the path's start": "Ga39 5.75 -2.73 11.97; P43 3.84 -1.37 11.93; Ga49 3.90 0.23 13.62; Ga50 3.78 -5.07 13.47; Ga52 7.69 -5.03 13.50; P55 5.79 1.51 14.09; P56 5.71 -3.92 14.03; P59 1.97 1.45 14.12; F61 4.33 -1.35 15.17; H62 4.84 -2.14 14.90", "the saddle": "Ga39 5.74 -2.70 11.87; P43 3.84 -1.37 11.89; Ga49 3.99 0.06 13.73; Ga50 3.71 -5.08 13.47; Ga52 7.72 -5.00 13.52; P55 5.80 1.50 14.10; P56 5.66 -3.91 13.94; P59 2.03 1.37 14.15; F61 4.52 -1.44 14.95; H62 5.13 -2.48 14.65", "the path's end": "Ga39 5.73 -2.65 11.90; P43 3.83 -1.32 11.97; Ga49 3.88 0.12 13.87; Ga50 3.64 -5.16 13.48; Ga52 7.86 -5.15 13.48; P55 5.77 1.54 14.12; P56 5.75 -4.15 13.79; P59 1.96 1.49 14.12; F61 4.03 -1.15 15.13; H62 5.71 -3.25 14.89"}, "run_times": ["search for the step's paths with the learned potential PET-MAD and D3(BJ) (62 atoms): 213 s on 16 vCPUs (Intel Xeon).", "starts for a second search with the learned potential PET-MAD and D3(BJ) (62 atoms): 108 s on 8 vCPUs (AMD EPYC).", "searches for saddles and their ends with a learned potential, and not DFT (62 atoms): 18 s on one shared H100.", "single points on a second search's paths with the learned potential PET-MAD and D3(BJ) (62 atoms): 27 s on 4 vCPUs (AMD EPYC).", "r²SCAN+rVV10 relaxation, with the learned potential PET-MAD choosing the steps, 4 runs (60 to 62 atoms): 43 to 124 s each on 16 vCPUs (AMD EPYC, Intel Xeon).", "r²SCAN+rVV10 single point, with a search for lower electronic states, 7 runs (60 to 62 atoms): 78 to 114 s each on 16 vCPUs (AMD EPYC, Intel Xeon).", "r²SCAN+rVV10 relaxation of a molecule in the DFT code, with the learned potential PET-MAD choosing the steps (2 atoms): 11 s on 8 vCPUs (AMD EPYC).", "r²SCAN+rVV10 single point of a molecule in the DFT code, with a search for lower electronic states (2 atoms): 17 s on 8 vCPUs (AMD EPYC).", "r²SCAN+rVV10 search for saddles and their ends in the DFT code, with the learned potential PET-MAD choosing the steps (62 atoms): 1,366 s on 16 vCPUs (Intel Xeon).", "search for the lowest product with the learned potential PET-MAD and D3(BJ) (62 atoms): 105 s on 16 vCPUs (AMD EPYC).", "rev-vdW-DF2 single point, with a search for lower electronic states, 2 runs (60 to 62 atoms): 58 to 60 s each on 16 vCPUs (AMD EPYC, Intel Xeon).", "RPBE single point, with a search for lower electronic states, 2 runs (60 to 62 atoms): 66 to 114 s each on 16 vCPUs (Intel Xeon).", "HSE06-D3(BJ) single point, with a search for lower electronic states, 2 runs (60 to 62 atoms): 19 to 21 s each on one H100.", "ωB97M-V single point, with a search for lower electronic states, 2 runs (60 to 62 atoms): 48 to 53 s each on one H100.", "rev-vdW-DF2 single point of a molecule in the DFT code, with a search for lower electronic states (2 atoms): 9 s on 8 vCPUs (AMD EPYC).", "RPBE single point of a molecule in the DFT code, with a search for lower electronic states (2 atoms): 6 s on 8 vCPUs (AMD EPYC).", "HSE06-D3(BJ) single point of a molecule in the DFT code, with a search for lower electronic states (2 atoms): 12 s on 8 vCPUs (AMD EPYC).", "ωB97M-V single point of a molecule in the DFT code, with a search for lower electronic states (2 atoms): 30 s on 8 vCPUs (AMD EPYC).", "rev-vdW-DF2 single points on 3 structures in the DFT code, with a search for lower electronic states (62 atoms): 312 s on 16 vCPUs (Intel Xeon).", "RPBE single points on 3 structures in the DFT code, with a search for lower electronic states (62 atoms): 173 s on 16 vCPUs (AMD EPYC).", "HSE06-D3(BJ) single points on 3 structures in the DFT code, with a search for lower electronic states (62 atoms): 77 s on one H100.", "ωB97M-V single points on 3 structures in the DFT code, with a search for lower electronic states (62 atoms): 138 s on one H100.", "r²SCAN+rVV10 force constants by finite differences in the DFT code, 4 runs (60 to 62 atoms): 554 to 1,406 s each on 16 vCPUs (AMD EPYC, Intel Xeon).", "r²SCAN+rVV10 force constants by finite differences in the DFT code (2 atoms): 25 s on 8 vCPUs (AMD EPYC)."]}